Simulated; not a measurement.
{"material": "amorphous Al₅₃Si₃₄Y₁₃ oxide", "family": "silicate glasses and oxynitrides", "design": {"base": "Al", "second": "Y", "second_percent": 13, "third": "Si", "third_percent": 34, "fourth": null, "fourth_percent": 0, "nitrogen": 0}, "nominal_atomic_percent": {"Al": 19.85, "O": 62.55, "Si": 12.73, "Y": 4.87}, "method": "One cell of this glass, which learned potentials quenched from the melt and DFT then relaxed. One cell's values scatter about the glass's. Springs kept the hot anions from pairing. So fast a quench leaves more disorder than a real glass has, and the composition may really crystallise or unmix. VASP then calculated the cells in r²SCAN+rVV10 at one k-point, without spin. A cell counts as relaxed if no force is over 0.15 eV/Å. A learned potential proposes how the ions follow a strain or a field, and directions in which it slides are pinned. That can leave one cell's modulus a fifth too high. The moduli are Voigt's averages, an upper bound. Neighbours are counted within 1.32 times the cation's usual distance to its three nearest anions, and their means are over the cations. The mean bond length averages each kind of bond's median. The formation energy is from the elements' crystals and molecules, whose runs had their own cutoff and k-meshes, with no correction. The electrons' responses are plain r²SCAN's. The spectrum is of independent electrons on a finer mesh, with the empty bands raised by HSE06's shift. Tauc's line is fitted where α is 30,000 to 200,000 per cm, and no gap is given where it ends well below the cells' lowest transitions. The index is at 633 nm, from ε∞ in a finite field, with that spectrum's dispersion.", "check_against_measurements": {"summary": "Against measurements on dense films and bulk glasses of oxides and oxynitrides, this method's mean error, and its root-mean-square error in a change, were: density 1% low and 5% (45 cases); Young's modulus 18% low and 21% (29 cases); index 1% high and 3% (34 cases); dielectric constant κ 3% low and 37% (76 cases); Tauc gap 13% low and 23% (31 cases, and 1 with no value). Over amorphous materials of all sorts, they were 1% high and 2% for 50 bond lengths, and 1% high and 13% for 53 coordination numbers. No formation energy or thermal conductivity was compared.", "properties": {"density": {"bar": "met", "least_change_taken_as_resolved": "12%"}, "Young's modulus": {"bar": "missed, with an error in a change of 21% (23% among films), against a bar of 11% and 64% for predicting no change", "least_change_taken_as_resolved": "26%"}, "refractive index": {"bar": "missed, with an error in a change of 4.1% among films, against a bar of 3.5% and 19% for predicting no change", "least_change_taken_as_resolved": "7%"}, "dielectric constant κ": {"bar": "missed, with an error in a change of 37% (45% among films), against a bar of 15% and 90% for predicting no change", "least_change_taken_as_resolved": "45%"}, "Tauc gap": {"bar": "missed, with an error in a change of 23%, against a bar of 9% and 39% for predicting no change", "least_change_taken_as_resolved": "26%"}, "mean bond length": {"bar": "missed, with an error in a change of 2.7% among films, against a bar of 2% and 22% for predicting no change", "least_change_taken_as_resolved": "4%"}, "mean coordination number": {"bar": "missed, with an error in a change of 13% (15% among films), against a bar of 10% and 69% for predicting no change", "least_change_taken_as_resolved": "17%"}}}, "atoms_in_the_cell": {"Al": 19, "O": 60, "Si": 12, "Y": 5}, "density_g_per_cm3": 2.949, "youngs_modulus_gpa": 91.023, "mean_coordination": 4.417, "mean_bond_length_angstrom": 1.831, "formation_energy_ev_per_atom": -3.187, "static_dielectric_constant": 7.003, "refractive_index": 1.614, "tauc_gap_ev": 6.298, "bulk_modulus_gpa": 55.507, "shear_modulus_gpa": 37.101, "electronic_dielectric_constant": 2.567, "hse06_gap_between_levels_at_gamma_ev": 5.686, "failures": [], "structure_from_the_learned_potential": {"cubic_cell_side_angstrom": 10.85, "positions_angstrom": {"Al": [[10.608, 6.915, 4.504], [8.423, 6.885, 9.148], [0.183, 7.583, 1.256], [4.918, 1.076, 2.702], [3.653, 5.031, 1.219], [9.365, 3.641, 9.621], [8.397, 2.125, 1.276], [8.583, 0.715, 7.874], [1.112, 3.077, 8.894], [7.486, 6.444, 3.639], [8.04, 5.016, 7.365], [2.736, 9.934, 3.649], [3.931, 1.42, 8.814], [6.379, 2.349, 8.07], [2.503, 7.22, 3.12], [0.97, 5.663, 10.567], [9.685, 4.702, 1.756], [5.814, 10.116, 8.596], [5.05, 7.603, 2.554]], "O": [[5.403, 2.307, 3.898], [5.374, 2.283, 9.582], [3.717, 8.455, 3.549], [9.185, 0.782, 0.578], [9.077, 3.585, 0.529], [4.115, 7.632, 9.112], [5.312, 8.444, 0.966], [6.82, 0.543, 7.8], [2.144, 3.548, 4.465], [7.869, 6.788, 7.404], [2.27, 4.737, 0.297], [8.922, 9.705, 7.152], [10.6, 2.204, 9.688], [2.136, 9.63, 1.947], [0.326, 0.397, 2.878], [6.016, 6.133, 2.633], [0.871, 0.168, 0.152], [6.717, 5.5, 5.089], [10.652, 2.691, 4.813], [8.151, 10.025, 4.222], [7.427, 7.295, 10.483], [6.406, 4.127, 7.252], [1.424, 7.42, 10.817], [8.174, 2.423, 8.682], [5.074, 4.207, 0.592], [5.623, 8.864, 7.298], [0.704, 2.87, 7.212], [6.747, 9.744, 10.004], [6.447, 8.224, 3.783], [3.963, 4.373, 2.857], [7.729, 8.981, 1.643], [6.058, 10.657, 2.681], [4.323, 1.637, 1.138], [3.558, 0.573, 3.694], [2.56, 2.291, 9.184], [4.342, 4.274, 5.491], [2.994, 8.231, 6.815], [0.747, 7.289, 2.961], [0.121, 5.26, 4.778], [0.795, 9.476, 7.669], [4.918, 6.394, 6.868], [4.715, 1.873, 7.25], [9.809, 7.974, 9.02], [8.859, 7.242, 4.484], [8.376, 2.27, 2.988], [3.52, 6.774, 1.718], [1.901, 9.976, 5.203], [10.353, 6.025, 0.787], [9.389, 1.397, 6.445], [8.361, 5.158, 2.781], [9.816, 10.739, 9.06], [9.206, 4.062, 6.588], [10.419, 9.159, 1.374], [0.497, 7.834, 5.751], [4.185, 10.567, 9.154], [6.714, 2.406, 1.029], [0.22, 3.926, 2.507], [0.245, 4.567, 9.373], [2.776, 6.158, 4.451], [8.501, 5.095, 9.083]], "Si": [[1.571, 8.857, 6.333], [6.837, 8.625, 0.301], [4.369, 7.779, 7.547], [0.547, 3.93, 4.054], [3.301, 4.699, 4.266], [10.362, 0.761, 10.367], [7.139, 9.566, 3.044], [0.657, 10.308, 1.642], [10.123, 9.294, 8.199], [10.194, 2.839, 6.393], [5.284, 2.627, 0.315], [5.584, 5.119, 6.177]], "Y": [[9.509, 0.888, 4.092], [6.404, 3.932, 2.766], [3.798, 1.984, 5.317], [3.301, 8.68, 10.722], [7.603, 8.438, 5.943]]}}, "structure_relaxed_by_dft": {"cubic_cell_side_angstrom": 10.828, "positions_angstrom": {"Al": [[10.574, 6.906, 4.492], [8.408, 6.857, 9.14], [0.178, 7.572, 1.247], [4.9, 1.091, 2.678], [3.657, 5.026, 1.2], [9.336, 3.625, 9.601], [8.373, 2.112, 1.283], [8.565, 0.707, 7.856], [1.116, 3.088, 8.884], [7.466, 6.44, 3.639], [8.021, 5.006, 7.347], [2.731, 9.917, 3.648], [3.924, 1.415, 8.802], [6.366, 2.34, 8.043], [2.492, 7.207, 3.116], [0.965, 5.66, 10.531], [9.665, 4.689, 1.75], [5.805, 10.089, 8.575], [5.036, 7.583, 2.554]], "O": [[5.397, 2.299, 3.89], [5.372, 2.273, 9.558], [3.713, 8.439, 3.55], [9.165, 0.777, 0.58], [9.045, 3.571, 0.532], [4.115, 7.606, 9.11], [5.312, 8.425, 0.969], [6.804, 0.532, 7.778], [2.14, 3.531, 4.45], [7.848, 6.778, 7.397], [2.279, 4.739, 0.263], [8.904, 9.681, 7.136], [10.582, 2.202, 9.666], [2.137, 9.594, 1.947], [0.342, 0.395, 2.89], [5.997, 6.114, 2.638], [0.882, 0.177, 0.155], [6.707, 5.504, 5.091], [10.628, 2.688, 4.798], [8.111, 10.023, 4.222], [7.423, 7.253, 10.487], [6.394, 4.106, 7.231], [1.417, 7.413, 10.785], [8.158, 2.41, 8.662], [5.083, 4.219, 0.567], [5.599, 8.842, 7.277], [0.709, 2.881, 7.199], [6.758, 9.703, 9.965], [6.426, 8.209, 3.772], [3.952, 4.36, 2.833], [7.726, 8.974, 1.643], [6.015, 10.627, 2.654], [4.292, 1.656, 1.121], [3.543, 0.582, 3.666], [2.562, 2.298, 9.171], [4.341, 4.251, 5.467], [2.981, 8.199, 6.808], [0.736, 7.281, 2.954], [0.119, 5.253, 4.752], [0.796, 9.463, 7.663], [4.886, 6.361, 6.865], [4.701, 1.861, 7.233], [9.794, 7.945, 9.012], [8.835, 7.247, 4.472], [8.364, 2.27, 2.996], [3.51, 6.763, 1.716], [1.913, 9.967, 5.207], [10.333, 6.012, 0.785], [9.382, 1.391, 6.439], [8.357, 5.159, 2.785], [9.795, 10.712, 9.048], [9.175, 4.058, 6.546], [10.398, 9.15, 1.358], [0.485, 7.831, 5.734], [4.183, 10.54, 9.142], [6.69, 2.384, 1.047], [0.231, 3.91, 2.481], [0.227, 4.565, 9.353], [2.77, 6.141, 4.44], [8.476, 5.075, 9.063]], "Si": [[1.567, 8.842, 6.328], [6.835, 8.597, 0.303], [4.355, 7.751, 7.54], [0.55, 3.918, 4.033], [3.298, 4.683, 4.247], [10.346, 0.761, 10.348], [7.111, 9.555, 3.037], [0.664, 10.292, 1.643], [10.099, 9.27, 8.189], [10.176, 2.839, 6.379], [5.274, 2.636, 0.308], [5.569, 5.101, 6.166]], "Y": [[9.491, 0.879, 4.104], [6.411, 3.921, 2.78], [3.78, 1.962, 5.308], [3.3, 8.661, 10.714], [7.566, 8.428, 5.937]]}}, "run_times": ["melt and quench on the learned potential PET-MAD-S 1.6 (with VASP's single points, to correct its pressure), 6 runs (96 to 104 atoms): 2,570 to 10,517 s each on 4 vCPUs (AMD EPYC, Intel Xeon).", "r²SCAN+rVV10 relaxation in VASP, 6 runs (96 to 104 atoms): 221 to 573 s each on 16 vCPUs (AMD EPYC, Intel Xeon).", "r²SCAN response to a field in VASP, 4 runs (96 to 99 atoms): 1,222 to 1,649 s each on 16 vCPUs (AMD EPYC).", "r²SCAN+rVV10 force constants in VASP, 4 runs (96 to 99 atoms): 440 to 637 s each on 16 vCPUs (AMD EPYC, Intel Xeon).", "r²SCAN+rVV10 elastic constants in VASP, with no result: 882 s on 16 vCPUs (AMD EPYC).", "HSE06 levels in VASP, 4 runs (96 to 99 atoms): 152 to 448 s each on 16 vCPUs (AMD EPYC, Intel Xeon).", "r²SCAN optical spectrum in VASP, 4 runs (96 to 99 atoms): 514 to 757 s each on 16 vCPUs (AMD EPYC).", "r²SCAN+rVV10 elastic constants in VASP, 5 runs (96 to 104 atoms): 660 to 1,057 s each on 16 vCPUs (AMD EPYC)."]}